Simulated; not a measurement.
{"formula": "KBeSbSe3", "space_group": "P2_1/m", "property": "electric field gradients and quadrupole couplings", "method": {"name": "r²SCAN+rVV10", "program": "dft", "known_error": "In our tests on 74 crystals, 83 quadrupole couplings of various elements lay typically 10% from the measured ones, and within 25% four times in five, though small ones can be far off."}, "notes": ["The gradients are for atoms at rest. Vzz is the tensor's principal value of largest size. A coupling is the size of eQVzz/h, for the isotope's tabulated quadrupole moment Q (Stone, IAEA, INDC(NDS)-0833, 2021). A site's number counts its element's sites in the structure's order.", "Spin–orbit coupling is left out, which can move the gradients at and beside Sb. In our tests it moved some heavy elements' by next to nothing, and Bi's in Bi₂Se₃ by over half.", "The remaining notes are on the crystal's structure and ground state.", "The gap in r²SCAN+rVV10 is typically 20 to 30% too narrow, by our tests."], "caution": "Some of these results are doubtful; see the notes after them.", "values": {"sites": {"K": {"Vzz_1e21_V_per_m2": -0.9, "asymmetry": 0.25, "isotope": "39K", "quadrupole_coupling_size_MHz": 1.31, "highest_NQR_line_MHz": 0.662}, "Be": {"Vzz_1e21_V_per_m2": -0.13, "asymmetry": 0.06, "isotope": "9Be", "quadrupole_coupling_size_MHz": 0.167, "highest_NQR_line_MHz": 0.083}, "Sb": {"Vzz_1e21_V_per_m2": -14.5, "asymmetry": 0.23, "Vzz_axis": "along a", "isotope": "121Sb", "quadrupole_coupling_size_MHz": 191, "highest_NQR_line_MHz": 56.6}, "Se1": {"Vzz_1e21_V_per_m2": -8.19, "asymmetry": 0.9}, "Se2": {"Vzz_1e21_V_per_m2": -11.2, "asymmetry": 0.25}, "Se3": {"Vzz_1e21_V_per_m2": 20.0, "asymmetry": 0.43}}}, "structure": {"cell": {"a": 9.192, "b": 3.942, "c": 9.462, "beta": 102.59}, "sites": [["K", "2e", 0.2127, 0.25, 0.1624], ["Be", "2e", 0.5926, 0.25, 0.0791], ["Sb", "2e", 0.1484, 0.25, 0.651], ["Se", "2e", 0.4985, 0.25, 0.839], ["Se", "2e", 0.8444, 0.25, 0.1364], ["Se", "2e", 0.8593, 0.25, 0.5823]], "relaxed_in": "r²SCAN+rVV10", "starting_structure": "a calculated one from the Alexandria database"}, "ground_state": {"method": "r²SCAN+rVV10", "program": "dft", "energy_above_hull_meV_per_atom": 60, "magnetic_order": "none"}, "notes_on_the_results": {"notes": ["By Löwdin's projections, Sb's p orbital along the axis of Vzz holds 0.85 electrons, and the two across it 0.78 each on average. These counts move charge from anions to cations, so they compare only between sites with like neighbours, and to about 0.03 electron. In our tests an imbalance of under 0.2 electron followed the gradient poorly.", "Where the asymmetry is near 1, Vzz's sign and axis say little."]}, "run_times": {"this_property": ["r²SCAN+rVV10 single point with electric field gradients (12 atoms, 120 k-points): 11 s on 16 vCPUs (Intel Xeon).", "r²SCAN+rVV10 single point (12 atoms, 120 k-points): 21 s on 16 vCPUs (Intel Xeon).", "Together these used 8.5 vCPU-minutes."]}}